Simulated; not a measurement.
{"step": "(CH3)2NNH2* → CH3N(CH2)NH2* + H*", "covered_by": "I*, 6 in the cell, or 5.3 a nm²", "face": "Mo(110)", "about": "Part of a network of reactions for the thermal atomic layer deposition of Mo on itself. The slab was cut from the crystal at rev-vdW-DF2's lattice (a = 3.149 Å), and is 6.7 Å thick, with its lowest 50% of atoms held. In rev-vdW-DF2's tests of this slab with Cl, CO and an adatom, a finer k-mesh than the energies' moved an energy of adsorption by up to 0.03 eV (1.5%), a wider cell (where the site was the same) by 0.02 eV (0.8%), and more held layers by 0.02 eV (0.9%), where the percentages are of those energies' mean size. ", "method": "Plane-wave PAW DFT in our DFT code. rev-vdW-DF2 made the structures and vibrations, from starts that learned potentials proposed, and r²SCAN+rVV10, optB88-vdW and RPBE are single points on those structures. optB88-vdW is close kin to rev-vdW-DF2, so their agreement shows little. RPBE has no dispersion, so it binds large fragments too weakly, to the slab and to each other. A star marks what is adsorbed. Energies are electronic, with no zero-point energy unless they say so. PET-MAD ran with D3 dispersion. The slab is Mo64, with its lowest 32 atoms held, in a cell of 1.12 nm² by 25 Å, with a dipole correction. Its k-mesh is 2×2 shifted for structures and 3×3 for energies, which are extrapolated from a Gaussian smearing of 0.2 eV. Each energy had a search for lower electronic states. rev-vdW-DF2's also tested for a magnet, and the other methods have spin only where it found one. In a bond or a structure the slab's atoms are marked (s) and the layer's (l), and z is from the slab's highest atom under the layer alone. Atoms count as bonded within 1.22 times the sum of their covalent radii plus 0.1 Å, and hollows of different stacking aren't told apart. Wavenumbers are with the slab held still, so by the reduced mass the stretch of a bond to one of its atoms is too low, by up to about half where that atom is much the lighter. The layer is held still too, so the stretch of a heavy atom's bond to one of its light atoms can be several times too low. The layer's copies are spectators, and whatever the equation names is added to them. Every structure has that same count, which stay whole on the slab but are arranged anew, and its energy is taken against the layer alone, as its own search arranged it, which needn't be the lowest way. What is added can squeeze the spectators into the rest of a small cell, which can cost more than on a wide face at this coverage. Only a metal atom that is added, bare or in a complex, may bond to spectators, and not if one of its ligands is their like. Any other bond to one counts as another species, and so as another step. Whether such a layer would form, or last at a process's temperature, isn't tested here. Each reactant and product is at its lowest found, in a cell of its own with the whole layer.", "the_layer_alone_in_rev-vdW-DF2": {"copies_by_their_bonds": {"I to 3 Mo": 6}}, "search": "The learned potential PET-MAD began 18 scans and 40 guesses with the bonds half made, tried tops in 112 further arrangements of the spectators, and refined the lowest. DFT tried 3 of its lowest paths, and a lower one may exist. Moves between sites, of the spectators too, are taken to be faster than the step.", "known_errors": ["Against 15 barriers of small molecules on Ru, Rh, Ir and NiAl, derived from measurements (three are those of functionals that match molecular beams, one of them RPBE), the mean absolute error was 0.41 eV (46% of the mean size) in rev-vdW-DF2, 0.50 (55%) in r²SCAN+rVV10, 0.35 (39%) in optB88-vdW and 0.16 (18%) in RPBE. On average rev-vdW-DF2 put the 7 from the gas 0.56 eV (77%) too low, the 5 splittings on the surface 0.29 eV (31%) too low and the 3 recombinations 0.28 eV (22%) too high. In rev-vdW-DF2, 29 differences between them of over 0.2 eV (0.87 on average) were 58% off, and 86% had the right sign. So rev-vdW-DF2 missed our pass mark (0.2 eV and 25%, with differences under 50% off and 85% right in sign). RPBE met it. Trends between faces are barely tested. No measured case had a halogen, a precursor or a large ligand, or was on Mo or a silicide.", "That check is of clean faces. Among spectators only two values were checked, water's binding among O on Ru and CO's barrier to burning among O on Rh (with 0.44 of a layer, against the measured 0.5), and the mean absolute error was 0.18 eV (20% of the mean size) in rev-vdW-DF2, 0.33 (37%) in r²SCAN+rVV10, 0.18 (21%) in optB88-vdW and 0.27 (30%) in RPBE. These are too few for a pass.", "A lower arrangement may exist. A fragment that is no step's reactant has seldom had such a start.", "Of 161 random states and tops on covered faces, a search twice as long from another seed found one lower by over 0.1 eV for 29 (18%), by 1.12 eV at most, and only a higher one for 25. It found one for 1 of the 2 that had none.", "In 14 random cases with no spin in the narrower cells, VASP's r²SCAN+rVV10 gave the saddles' heights over their two ends within 0.008 eV of this program's on average (1.0% of their mean size), and 0.04 eV at worst."], "outcome": "The top is a saddle that was converged on DFT's forces, with a negative curvature along its mode. DFT relaxations from its two sides gave the structures before and after it. Those could stop at 0.05 eV/Å, so either may be a shelf and no true minimum.", "top_above_the_reactants_eV": {"covered": {"rev-vdW-DF2": 0.86, "r²SCAN+rVV10": 0.94, "optB88-vdW": 0.95, "RPBE": 1.39, "range": "0.53 eV, 51% of their mean size (0.09 eV without RPBE)"}, "clean": {"rev-vdW-DF2": 0.5, "r²SCAN+rVV10": 0.52, "optB88-vdW": 0.58, "RPBE": 0.63}}, "top_above_the_free_molecule_eV": {"covered": {"rev-vdW-DF2": -0.1, "r²SCAN+rVV10": -0.19, "optB88-vdW": -0.06, "RPBE": 1.63, "range": "1.82 eV, 368% of their mean size (0.13 eV without RPBE)", "signs": "differ, but only by RPBE's"}, "clean": {"rev-vdW-DF2": -1.28, "r²SCAN+rVV10": -1.46, "optB88-vdW": -1.22, "RPBE": 0.02}}, "rise_of_the_top_from_the_clean_face_eV": {"rev-vdW-DF2": 1.19, "r²SCAN+rVV10": 1.27, "optB88-vdW": 1.16, "RPBE": 1.61, "range": "0.45 eV, 34% of their mean size (0.11 eV without RPBE)", "signs": "agree"}, "rates": {"about": "By transition-state theory, at kT/h over the highest in free energy of the top and the two sides, with no tunnelling, diffusion or count of equivalent paths. Where two fragments meet, a constant is per site, and is to be multiplied by both coverages. The adsorbate's atoms vibrate harmonically on a rigid slab, with imaginary modes and those under 50 cm⁻¹ raised to that, which understates the entropy of what is loosely bound. They leave out the layer's own vibrations and the entropy of its arrangements. The products apart have no energy here, so no rise to them is counted.", "°C": [200, 300, 400], "forward": {"rev-vdW-DF2_zero_point_change_to_the_top_eV": -0.14, "rev-vdW-DF2_prefactor_over_the_top_at_300_°C_per_s": "5.9e+11", "log10_rate_constant_per_s": {"rev-vdW-DF2": [4.2, 5.5, 6.5], "r²SCAN+rVV10": [3.2, 4.7, 5.8], "optB88-vdW": [3.2, 4.7, 5.8], "RPBE": [-1.5, 0.8, 2.5], "range": [5.7, 4.7, 4.0], "range_without_RPBE": [1.0, 0.8, 0.7]}}, "from_the_gas": {"about": "Of an ideal gas that is trapped at every collision, and then either leaves or takes this step, on 15 sites a nm². It assumes a free way to where the path begins, which may be a ready hole in the layer, so the real chance may be orders of magnitude lower.", "collisions_per_site_and_s_at_10_Pa": [10000.0, 9500.0, 8700.0], "log10_chance_per_collision_if_the_way_in_is_free": {"rev-vdW-DF2": [-4.1, -4.3, -4.4], "r²SCAN+rVV10": [-3.1, -3.5, -3.7], "optB88-vdW": [-4.5, -4.6, -4.7], "RPBE": [-22.4, -19.5, -17.3], "range": [19.3, 16.0, 13.6], "range_without_RPBE": [1.4, 1.1, 1.0]}}}, "in_rev-vdW-DF2": {"apart": {"(CH3)2NNH2*": "N to 1 Mo", "H*": "H to 3 Mo"}, "along_the_path": {"before": {"eV_against_the_top_on_the_structures_mesh": -0.53, "parting_C6–H9_Å": 1.11, "bonded": "N to 1 Mo"}, "top": {"eV_against_the_top_on_the_structures_mesh": 0.0, "parting_C6–H9_Å": 1.46, "bonded": "N to 1 Mo (×2); C to 1 Mo; H to 2 Mo"}, "after": {"eV_against_the_top_on_the_structures_mesh": -0.66, "parting_C6–H9_Å": 2.35, "bonded": "N to 1 Mo (×2); C to 2 Mo; H to 3 Mo"}}, "at_the_top": {"bonds_to_the_slab_Å": {"N5–Mo(s)": [2.52], "C6–Mo(s)": [2.44], "H9–Mo(s)": [1.82, 2.12], "N10–Mo(s)": [2.22]}, "own_bonds_Å": {"C1–N5": 1.48, "N5–C6": 1.47, "N5–N10": 1.46}, "bader_charge_e": -0.31, "bader_charges_e": {"C1": 0.28, "N5": -0.68, "C6": 0.07, "N10": -0.75}, "work_function_eV": {"the_layer_alone": 4.17, "with_it": 3.76}, "wavenumbers_cm-1": "983i 111 159 174 228 272 297 324 440 467 544 587 607 782 794 931 984 1068 1092 1125 1154 1199 1291 1377 1397 1421 1439 1534 1696 2865 2903 2993 3013 3072 3139 3299", "to_the_nearest_spectators_Å": ["H3–I(l) 2.68", "H11–I(l) 2.75", "H12–I(l) 3.00"], "structure_Å": "C1 0.00 0.00 3.65; H2 0.76 -0.29 4.40; H3 -0.97 -0.40 3.94; H4 -0.07 1.10 3.58; N5 0.38 -0.54 2.32; C6 0.41 -2.02 2.31; H7 -0.61 -2.38 2.52; H8 1.08 -2.41 3.09; H9 1.44 -2.36 1.33; N10 1.74 -0.06 2.06; H11 2.43 -0.58 2.64; H12 1.76 0.93 2.35; Mo(s) -0.63 -0.11 0.05; Mo(s) 0.27 -2.66 -0.04; Mo(s) 2.98 -2.70 -0.08; Mo(s) 2.10 -0.11 -0.13; I(l) -3.11 -1.00 2.45; I(l) 4.29 -2.59 2.42; I(l) 1.27 3.88 2.29"}}, "notes": ["In RPBE the reactant lies above the free molecule at this structure, so barriers and rates from that state mean little there."], "doubts": ["The barrier to getting through the layer from the gas has no estimate here, and may be what limits this step."], "run_times": ["a search for a fragment's layers with the learned potential PET-MAD (74 atoms): 528 s on 16 vCPUs (AMD EPYC).", "anneals by molecular dynamics, and relaxations with a learned potential, and not DFT (70 atoms): 91 s on one shared H100.", "relaxations with a learned potential, and not DFT (70 atoms): 1 s on one shared H100.", "rev-vdW-DF2 relaxation of a slab in our DFT code, 4 runs (70 atoms): 46 to 75 s each on 16 vCPUs (AMD EPYC).", "rev-vdW-DF2 single point on a slab in our DFT code, with a search for lower electronic states, 4 runs (70 to 82 atoms): 30 to 737 s each on 16 vCPUs (AMD EPYC, Intel Xeon).", "a search for a fragment's poses with the learned potential PET-MAD (76 atoms): 251 s on 16 vCPUs (AMD EPYC).", "a search for a step's saddles with the learned potential PET-MAD, 2 runs (76 to 82 atoms): 519 to 1,030 s each on 16 vCPUs (AMD EPYC).", "a search for a fragment's poses among spectators with the learned potential PET-MAD (82 atoms): 327 s on 16 vCPUs (Intel Xeon).", "rev-vdW-DF2 search for a saddle and its ends in our DFT code, with the learned potential PET-MAD choosing the steps (82 atoms): 927 s on 16 vCPUs (AMD EPYC).", "r²SCAN+rVV10 single point on a slab in our DFT code, with a search for lower electronic states, 2 runs (70 to 82 atoms): 190 to 316 s each on 16 vCPUs (AMD EPYC).", "optB88-vdW single point on a slab in our DFT code, with a search for lower electronic states, 2 runs (70 to 82 atoms): 159 to 162 s each on 16 vCPUs (Intel Xeon).", "RPBE single point on a slab in our DFT code, with a search for lower electronic states, 2 runs (70 to 82 atoms): 46 to 58 s each on 16 vCPUs (AMD EPYC).", "rev-vdW-DF2 force constants of an adsorbate by finite differences in our DFT code, 2 runs (82 atoms): 593 to 1,127 s each on 16 vCPUs (AMD EPYC, Intel Xeon)."]}